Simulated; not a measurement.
{"formula": "AgCr(PO4)2", "space_group": "P-1", "property": "band gap", "method": {"name": "HSE06, without phonons or spin–orbit coupling", "program": "dft", "known_error": "In our tests on 44 magnetic insulators of 3d metals, HSE06 missed the measured gap, mostly an edge of absorption, by 0.7 eV on average, and was usually too wide."}, "notes": ["The least direct gap is taken within one spin.", "HSE06 can hold up moments and open a false gap in a compound that is really a metal, as many with one d electron or a mixed valence are.", "Coordinates of k are in the reciprocal axes of the conventional cell.", "The remaining notes are on the crystal's structure and ground state.", "r²SCAN+U can choose the wrong magnetic order, or give one to a crystal that really has none.", "With a U, an order of the d orbitals can distort a crystal far more than it really does."], "caution": "The crystal's structure or ground state is in some doubt; see the notes after the results.", "structure": {"cell": {"a": 4.661, "b": 4.883, "c": 7.49, "alpha": 93.66, "beta": 98.76, "gamma": 118.18}, "sites": [["Ag", "1a", 0, 0, 0], ["Cr", "1b", 0, 0, 0.5], ["P", "2i", 0.217, 0.5823, 0.288], ["O", "2i", 0.0341, 0.7089, 0.6439], ["O", "2i", 0.0795, 0.8175, 0.2777], ["O", "2i", 0.27, 0.4856, 0.1049], ["O", "2i", 0.4516, 0.2506, 0.5703]], "relaxed_in": "r²SCAN+U (U = 1 eV on Cr)", "starting_structure": "a calculated one from the Alexandria database"}, "values": {"band_gap_eV": 1.55, "gap_type": "between opposite spins", "valence_top_at": "zone-boundary point k = (−0.5, 0.5, 0.5)", "conduction_bottom_at": "zone-boundary point k = (0, 0.5, 0)", "least_direct_gap_eV": 1.76, "least_direct_gap_at": "zone-boundary point k = (0, 0.5, 0)", "sizes_of_the_largest_moments_within_atomic_spheres_μB": {"Cr": 1.7, "Ag": 0.5}}, "ground_state": {"method": "r²SCAN+U", "program": "dft", "energy_above_hull_meV_per_atom": 78, "band_gap_eV": 0.0, "magnetic_order": "ferrimagnetic"}, "notes_on_the_results": {"notes": ["The valence top is in the minority spin, and the conduction bottom in the other.", "The structure was relaxed as a metal's, since r²SCAN+U leaves it no gap.", "The remaining notes are on the crystal's structure and ground state.", "The crystal's relaxation moved far from the starting structure.", "The crystal's relaxation began in space group R-3 with 12 atoms in the primitive cell, and didn't keep that symmetry.", "The crystal comes out as a metal with its U, which suits insulators: a U favours moments, and an order of charges or orbitals that would open a gap can be missed."]}, "run_times": {"this_property": ["HSE06 single point with band energies, 2 runs (12 atoms, 108 k-points, bands at 7 k-points, spin-polarised): 66 to 74 s each on 16 vCPUs (AMD EPYC)."]}}